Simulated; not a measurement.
{"formula": "Ti2Ta2Mo", "space_group": "C2/m", "property": "orbital make-up of the electronic states", "method": {"name": "r²SCAN, with Löwdin's projections of the states", "program": "our DFT code", "known_error": "In our tests on 61 crystals, our DFT code and VASP agreed within 0.05 eV on a centre and 1 point on a share nine times in ten, but another choice of orbitals often changes a share by 10 to 60% of itself, and typically moves a centre by 0.1 eV, or by 0.3 for an early metal's d and 0.7 for a metal's p."}, "notes": ["Our DFT code projects the states on free atoms' orbitals, made orthogonal by Löwdin's method, and our own script averages over energy, so counts and shares are approximate.", "A shell's centre is the mean energy of the middle 80% of its filled states, over all its element's atoms, and its marks are the means around their 10% and 90% points. Its count includes its share of the bonds, so a formally empty shell has one too.", "Energies are from the Fermi level, and states are counted down to −17 eV. A shell may have gaps between its marks, so its centre is a mean and needn't be a level. Weight in a distant band can pull a mark far out, and the centre too.", "Densities of states are of both spins, and are converged to about 5%, except beside narrow peaks and in dips. Those at the Fermi level are averaged over about 0.1 eV, so beside a steep edge they take in its tail.", "The rest of the states lies in shells that aren't named, such as most elements' outer s, or in no orbital, as between the atoms. Most metals' empty p shells aren't projected on, so their neighbours' counts and shares take in part of that weight.", "These states are calculated without spin–orbit coupling, which would split Ta 5d."], "values": {"filled_shells": {"Ti 3d": {"electrons_per_atom": 2.8, "centre_eV": -1.29, "lower_mark_eV": -3.2, "upper_mark_eV": -0.2}, "Ta 5d": {"electrons_per_atom": 4.0, "centre_eV": -1.81, "lower_mark_eV": -3.5, "upper_mark_eV": -0.4}, "Mo 4d": {"electrons_per_atom": 5.5, "centre_eV": -1.92, "lower_mark_eV": -3.6, "upper_mark_eV": -0.6}}, "states_at_the_fermi_level_per_eV_per_atom": 1.12, "mean_states_per_eV_per_atom_in_ranges_from_the_fermi_level": {"−1.5 to 0 eV": 1.41, "−0.3 to 0 eV": 1.23, "0 to 0.3 eV": 1.07, "0 to 1.5 eV": 0.75}, "shares_at_the_fermi_level_percent": {"Ti 3d": 42, "Ta 5d": 32, "Mo 4d": 10, "the rest": 16}, "states_at_the_fermi_level_per_eV_per_atom_of_its_element": {"Ti 3d": 1.18, "Ta 5d": 0.9, "Mo 4d": 0.54}}, "structure": {"cell": {"a": 10.294, "b": 3.211, "c": 7.251, "beta": 134.62}, "sites": [["Ti", "4i", 0.2176, 0, 0.8062], ["Ta", "4i", 0.4098, 0, 0.6211], ["Mo", "2a", 0, 0, 0]], "relaxed_in": "r²SCAN", "starting_structure": "a calculated one from the Alexandria database"}, "ground_state": {"method": "r²SCAN", "program": "our DFT code", "energy_above_hull_meV_per_atom": 47, "magnetic_order": "none"}, "notes_on_the_results": {"notes": ["Within 1.5 eV of the Fermi level the density of states, per eV and atom and averaged over about 0.1 eV, is highest (1.75) at −1.40 eV. It stays above half of that from −1.73 to +0.68 eV, which reaches beyond those 1.5 eV. Within 1.5 eV of the Fermi level it is lowest (0.46) at +1.35 eV."]}, "run_times": {"this_property": ["Our DFT code, r²SCAN single point with density of states (5 atoms, 12×12×12 k-mesh, 22×22×22 k-mesh for the density of states): 48 s on 16 vCPUs (AMD EPYC)."]}}